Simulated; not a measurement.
{"formula": "Mn2Co3Ga", "space_group": "Cmmm", "property": "magnetic moments under pressure", "method": {"name": "r²SCAN, from cells of slightly less and more volume with the shape and atoms relaxed, at 0 K", "program": "dft", "known_error": "In our tests of r²SCAN on three strongly magnetic metals, the net moment's fall with pressure was within 12% of the measured one in two of them, but three times too small in YFe₂, and in 29 crystals whose d ln m/d ln V was 1 or more, another meta-GGA found no magnetic order in half, and typically differed by a factor of two in the rest."}, "notes": ["r²SCAN can give V, Cr or Mn moments that are too large, or that the real metal lacks, and may then make it far too soft. In one test, on ten metals in which a third or more of the atoms were of those elements and had at least 1 μB, three bulk moduli were 24 to 43% below the measured ones, and the rest within 18%.", "The remaining notes are on the crystal's structure and ground state.", "r²SCAN puts the magnetic metals Cr, Fe and Co too low in energy beside many of their compounds, so one that has been made can seem unstable, most of all where that element is among its competing phases.", "r²SCAN can give a metal moments that are too large, or that the real one lacks, and can choose the wrong order.", "r²SCAN's large moments on Mn made several metals' volumes over 5% too large in our tests."], "caution": "The crystal's structure or ground state is in some doubt; see the notes after the results.", "values": {"log_moment_slope_with_log_volume": 0.78, "hydrostatic_bulk_modulus_GPa": 164}, "structure": {"cell": {"a": 4.021, "b": 12.115, "c": 5.814}, "sites": [["Mn", "2a", 0, 0, 0], ["Mn", "2d", 0, 0, 0.5], ["Mn", "4i", 0, 0.3373, 0], ["Co", "4l", 0, 0.5, 0.2441], ["Co", "8n", 0, 0.1696, 0.2482], ["Ga", "4j", 0, 0.3404, 0.5]], "relaxed_in": "r²SCAN", "starting_structure": "a calculated one from the Alexandria database"}, "ground_state": {"method": "r²SCAN", "program": "dft", "energy_above_hull_meV_per_atom": 45, "magnetic_order": "antiferromagnetic"}, "notes_on_the_results": {"notes": ["With 2% less and more volume (steps of 0.02 in ln V), and the shape and atoms relaxed, in the same magnetic order, the pressure changes by +3.47 and −3.11 GPa, which is a bulk modulus of 164 GPa. Each 1% of volume changes a by 0.35%, b by 0.33% and c by 0.31%.", "The integral of the spin density's size, which is 1.86 μB per atom, changes by −1.53% when squeezed and by +1.57% when stretched, so d ln m/d ln V is 0.78.", "The remaining notes are on the crystal's structure and ground state.", "Another structure of this formula, one built by analogy with a form of Fe₂Co₃Ga, in space group P-3m1, lies 20 meV per atom below the crystal."]}, "run_times": {"this_property": ["r²SCAN relaxation in a fixed cell, 6 runs (24 atoms, 324 k-points, spin-polarised): from 41 s (3 steps) to 2.4 min (1 step) on 16 vCPUs, summing to 6.6 min."]}}